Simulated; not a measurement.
{"formula": "RaCdOSe", "space_group": "P6_3mc", "property": "orbital make-up of the electronic states", "method": {"name": "r²SCAN+rVV10, with Löwdin's projections of the states", "program": "our DFT code", "known_error": "In our tests on 61 crystals, our DFT code and VASP agreed within 0.05 eV on a centre and 1 point on a share nine times in ten, but another choice of orbitals often changes a share by 10 to 60% of itself, and typically moves a centre by 0.1 eV, or by 0.3 for an early metal's d and 0.7 for a metal's p."}, "notes": ["Our DFT code projects the states on free atoms' orbitals, made orthogonal by Löwdin's method, and our own script averages over energy, so counts and shares are approximate.", "A shell's centre is the mean energy of the middle 80% of its filled states, over all its element's atoms, and its marks are the means around their 10% and 90% points. Its count includes its share of the bonds, so a formally empty shell has one too.", "What a shell has below the lowest energy that is counted, as in the 2s bands of N, O and F, is left out, so its count can be short.", "In our tests against measurement (in arXiv:1505.05245 and arXiv:2007.11150), r²SCAN put the d states of Zn and Cd 1.6 to 3.2 eV too high.", "Energies are from the valence-band top, and states are counted down to −12 eV, or −17 for Cd 4d. A shell may have gaps between its marks, so its centre is a mean and needn't be a level. Weight in a distant band can pull a mark far out, and the centre too.", "The shares of the highest filled and the lowest empty state are means over any states that are degenerate with them. Those within 0.3 eV can differ, since a flatter band nearby can outweigh that state.", "The empty d shell of Ra is projected on for the shares, and not for the counts.", "The d shell of Ra is wide enough to take in part of the neighbours' states, so its weight in the filled states can be too high.", "These states are calculated without spin–orbit coupling, which would split Se 4p.", "The remaining notes are on the crystal's structure and ground state.", "Nearly all the compounds of Ra from which the hull is built are copies of like elements' compounds, so a missing competing phase is likelier than usual.", "The gap of an oxide of Zn, Cd, In or tetravalent Sn in r²SCAN+rVV10 is often half the real one.", "With spin–orbit coupling a gap in r²SCAN+rVV10 is usually too narrow, so it needn't be nearer the real one than the gap without."], "caution": "Some of these results are doubtful; see the notes after them.", "structure": {"cell": {"a": 4.368, "c": 12.751}, "sites": [["Ra", "2b", "1/3", "2/3", 0], ["Cd", "2a", 0, 0, 0.2251], ["O", "2a", 0, 0, 0.0593], ["Se", "2b", "1/3", "2/3", 0.2997]], "relaxed_in": "r²SCAN+rVV10", "starting_structure": "a guess, made by putting other elements into another crystal's structure, with its cell estimated from like compounds, by learned potentials and a fit to DFT's volumes"}, "values": {"filled_shells": {"Cd 4d": {"electrons_per_atom": 10.0, "centre_eV": -7.28, "lower_mark_eV": -7.5, "upper_mark_eV": -7.0}, "O 2p": {"electrons_per_atom": 5.4, "centre_eV": -0.95, "lower_mark_eV": -3.6, "upper_mark_eV": -0.2}, "Se 4p": {"electrons_per_atom": 5.2, "centre_eV": -1.55, "lower_mark_eV": -3.9, "upper_mark_eV": -0.3}}, "shares_within_0.3_eV_of_the_valence_band_top_percent": {"O 2p": 58, "Se 4p": 30, "Ra 6d": 4, "Cd 4d": 3, "the rest": 6}, "shares_within_0.3_eV_of_the_conduction_band_bottom_percent": {"Se 4p": 9, "O 2p": 5, "Ra 6d": 1, "the rest": 85}, "shares_of_the_highest_filled_state_percent": {"O 2p": 70, "Se 4p": 16, "Ra 6d": 4, "Cd 4d": 2, "the rest": 9}, "shares_of_the_lowest_empty_state_percent": {"Se 4p": 5, "O 2p": 4, "the rest": 90}}, "ground_state": {"method": "r²SCAN+rVV10", "program": "our DFT code", "energy_above_hull_meV_per_atom": 0, "magnetic_order": "none"}, "notes_on_the_results": {"notes": ["The rest of the states lies in shells that aren't named, such as most elements' outer s, or in no orbital, as between the atoms. At the conduction-band bottom it is so large that the named shells are a poor description. Most metals' empty p shells aren't projected on, so their neighbours' counts and shares take in part of that weight."]}, "run_times": {"this_property": ["Our DFT code, r²SCAN+rVV10 single point with density of states, 2 runs (8 atoms, 147 k-points, 1,125-point k-mesh for the density of states): 22 to 30 s each on 16 vCPUs.", "Of these, the runs added for the analysis of the shells (methods run: r²SCAN+rVV10) used 5.9 vCPU-minutes.", "Of these, the runs added for the analysis of the band edges (methods run: r²SCAN+rVV10) used 8.0 vCPU-minutes.", "A calculation may also rest on runs that weren't added for it."]}}